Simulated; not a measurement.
{"formula": "BaZrO3", "space_group": "Pm-3m", "property": "Pockels effect", "method": {"name": "the symmetry of the structure as r²SCAN relaxed it, within 0.03 Å", "program": "dft", "known_error": "It is exact for that structure, but the relaxation can lose a weak distortion, and can't find one that the starting structure's symmetry forbids."}, "notes": ["The remaining notes are on the crystal's structure and ground state.", "The gap in r²SCAN is typically 20 to 30% too narrow, by our tests."], "values": {"largest_r_pm_per_V": 0.0, "largest_n3r_pm_per_V": 0.0, "largest_n3r_over_the_permittivity_along_the_field_pm_per_V": 0.0}, "structure": {"cell": {"a": 4.205}, "sites": [["Ba", "1a", 0, 0, 0], ["Zr", "1b", 0.5, 0.5, 0.5], ["O", "3c", 0, 0.5, 0.5]], "relaxed_in": "r²SCAN", "starting_structure": "a calculated one from the Open Quantum Materials Database"}, "ground_state": {"method": "r²SCAN", "program": "dft", "energy_above_hull_meV_per_atom": 0, "magnetic_order": "none"}, "notes_on_the_results": {"notes": ["It is zero, since the crystal has an inversion centre.", "The remaining notes are on the crystal's structure and ground state.", "The crystal's relaxation began in space group P4mm with 5 atoms in the primitive cell, and ended within 0.03 Å of the higher symmetry of space group Pm-3m."]}}